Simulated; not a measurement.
{"formula": "Y2Zr8O19", "space_group": "P-4m2", "property": "effective masses", "method": {"name": "r²SCAN without spin–orbit coupling or phonons, as the bare bands' conductivity masses, averaged over each edge's carriers at 300 K", "program": "The DFT code and BoltzTraP2 26.3.1", "known_error": "We have no test on bands as narrow as its holes', whose masses depend strongly on the functional, and whose real carriers often hop as small polarons, while in our tests the electrons' masses of 12 semiconductors were 8% off HSE06's."}, "notes": ["A carrier's mass is the harmonic mean over directions.", "The distance to the next band is the least at one k-point, among the states within 0.1 eV of the edge.", "A density-of-states mass gives the effective density of states at 300 K, and can lie under the conductivity mass where a band isn't parabolic.", "Values are capped at 50 mₑ. A heavier mass is only rough, and the interpolation's noise can make it far too light.", "Coordinates of k are in the reciprocal axes of the conventional cell.", "The remaining notes are on the crystal's structure and ground state.", "The gap in r²SCAN is typically 20 to 30% too narrow, by our tests."], "caution": "Some of these results are doubtful; see the notes after them.", "values": {"electron_mass_mₑ": 0.84, "electron_masses_by_direction_mₑ": {"in the ab plane": 0.56, "along c": "over 50"}, "electron_density_of_states_mass_mₑ": 0.93, "effective_density_of_conduction_states_at_300_K_per_cm3": 2.3e+19, "conduction_bottom_at": "A", "distance_to_the_next_conduction_band_eV": 1.6, "hole_mass_mₑ": 8.8, "hole_masses_by_direction_mₑ": {"in the ab plane": 6.9, "along c": 21}, "hole_density_of_states_mass_mₑ": 6.8, "effective_density_of_valence_states_at_300_K_per_cm3": 4.4e+20, "valence_top_at": "near k = (0.08, 0, 0)", "distance_to_the_next_valence_band_eV": 0.54}, "structure": {"cell": {"a": 3.623, "c": 26.03}, "sites": [["Y", "2g", 0, 0.5, 0.4415], ["Zr", "2g", 0, 0.5, 0.0488], ["Zr", "2g", 0, 0.5, 0.2454], ["Zr", "2g", 0, 0.5, 0.6555], ["Zr", "2g", 0, 0.5, 0.8532], ["O", "1a", 0, 0, 0], ["O", "1b", 0.5, 0.5, 0], ["O", "1c", 0.5, 0.5, 0.5], ["O", "2e", 0, 0, 0.1017], ["O", "2e", 0, 0, 0.2028], ["O", "2e", 0, 0, 0.3031], ["O", "2e", 0, 0, 0.4022], ["O", "2f", 0.5, 0.5, 0.0942], ["O", "2f", 0.5, 0.5, 0.1898], ["O", "2f", 0.5, 0.5, 0.287], ["O", "2f", 0.5, 0.5, 0.3855]], "relaxed_in": "r²SCAN", "starting_structure": "a calculated one from the Alexandria database"}, "ground_state": {"method": "r²SCAN", "program": "dft", "energy_above_hull_meV_per_atom": 103, "magnetic_order": "none"}, "notes_on_the_results": {"notes": ["Electrons, whose edge lies at A: 0.56 mₑ in the ab plane and over 100000 along c, with a harmonic mean of 0.84. Their density-of-states mass, with all bands and valleys, is 0.93 mₑ. At the edge's own wavevector, the next band lies 1.69 eV higher. Among the states within 0.1 eV of the edge, that vertical distance falls to about 1.60 eV.", "HSE06 puts the conduction bottom at M, so the electrons' masses may differ from these."]}, "run_times": {"this_property": ["r²SCAN single point with band energies, 5 runs (29 atoms, 49 k-points): from 11 s (bands at 28 k-points) to 84 s (bands at 320 k-points) on 16 vCPUs (AMD EPYC), summing to 3.6 min.", "r²SCAN single point with band energies (29 atoms, 49 k-points, bands at 2 k-points): 10 s on 4 vCPUs (AMD EPYC).", "BoltzTraP2, band interpolation and Boltzmann transport (29 atoms, 5 bands, 184 irreducible k-points): 4 s on 4 vCPUs (AMD EPYC).", "Together these used 58 vCPU-minutes."]}}